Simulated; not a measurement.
{"formula": "Rb2KVH6", "space_group": "Fm-3m", "property": "refractive index and optical absorption", "method": {"name": "r²SCAN by independent particles, moved to HSE06's gap, without excitons, local fields, phonons or spin–orbit coupling", "program": "dft", "known_error": "We have no test on magnets, and in our tests on 54 other crystals with direct gaps over 1.2 eV, it missed the refractive index measured below the gap by 3% on average."}, "notes": ["HSE06 can open a false gap in a magnetic chalcogenide, pnictide or intermetallic compound of V, Cr, Fe, Co or Ni that is really a metal, or make a real gap far too wide: in one of our tests three times the measured one.", "The onsets share the error of HSE06's gap. In our tests on 44 magnetic insulators of 3d metals, HSE06 missed the measured gap, mostly an edge of absorption, by 0.7 eV on average, and was usually too wide.", "The remaining notes are on the crystal's structure and ground state.", "r²SCAN can choose the wrong magnetic order, or give one to a crystal that really has none."], "caution": "Some of these results are doubtful; see the notes after them.", "structure": {"cell": {"a": 8.78}, "sites": [["Rb", "8c", 0.25, 0.25, 0.25], ["K", "4a", 0, 0, 0], ["V", "4b", 0.5, 0.5, 0.5], ["H", "24e", 0.294, 0, 0]], "relaxed_in": "r²SCAN", "starting_structure": "a calculated one from the Alexandria database"}, "values": {"refractive_index_at_long_wavelengths": 1.65, "electronic_permittivity": 2.71, "refractive_index_at_589_nm": 1.67, "abbe_number": 30, "onset_of_direct_absorption_at_1_per_μm_eV": 3.18, "onset_above_band_gap_eV": 0.02, "onset_of_direct_absorption_at_10_per_μm_eV": 5.0, "direct_absorption_at_589_nm_per_μm": 0, "efficiency_of_an_ideal_solar_cell_0.5_μm_thick_by_direct_absorption_percent": 0.9}, "ground_state": {"method": "r²SCAN", "program": "dft", "energy_above_hull_meV_per_atom": 35, "magnetic_order": "ferromagnetic", "kind_of_order_is_decided_in_this_method": false}, "notes_on_the_results": {"notes": ["Every transition is moved up by 2.14 eV, which makes the least direct gap 3.17 eV, as in HSE06. That is also its band gap, to within 0.02 eV.", "The transition across r²SCAN's least direct gap, at L, is forbidden or nearly so: its Kane energy 2|p|²/m is under 0.01 eV. No transition at that point up to 3.0 eV higher has a mean Kane energy of 1 eV.", "The polarisations' onsets lie close together: their spread, from where one reaches 1 per μm to where all do, is 0.01 eV.", "Up to 10 eV, the mean ε₂, smoothed by 0.1 eV, has peaks of 0.64 at 5.0 eV, 0.88 at 5.9 eV, 5.8 at 7.8 eV and 3.0 at 9.7 eV.", "Sunlight (AM1.5G) offers 1.2 mA/cm² above the band gap of 3.16 eV, of which a film 500 nm thick on a mirror, with no reflection at its front, absorbs 0.4. With only the radiative loss of a perfect absorber with that gap, a film's efficiency would be 0.9%. That is as uncertain as the absorption near the edge.", "The shift exceeds the gap that it corrects, so the strength of the absorption near the edge is uncertain. Where that absorption is strong, the index is uncertain too, even at long wavelengths. In a magnet one shift for all transitions is crude, and those within an ion's own shell, which colour many such crystals, are missing. Its magnetic order, with its orbitals, has less symmetry than the given structure, and so adds to any difference between polarisations. Domains, or warmth, would average that part out.", "The order of its spins splits polarisations that the given structure makes alike, so the spread of the onsets is unsure, and the birefringence may owe something to that order.", "The remaining notes are on the crystal's structure and ground state.", "The magnetic order is undecided, since an order that lay near or below parallel spins in rougher runs has no final run on this structure.", "A distortion to a lower symmetry shifts atoms by up to 0.03 Å, which is averaged out in the structure that is given.", "Without a U, the gap in r²SCAN of a compound with moments on an open d shell can be several times too narrow."]}, "run_times": {"this_property": ["HSE06 single point with band energies (10 atoms, 50 k-points, bands at 3 k-points, spin-polarised): 15 s on 16 vCPUs (Intel Xeon).", "r²SCAN single point with independent-particle optics (10 atoms, 6×6×6 k-mesh, 64 bands, k·p interpolation between the k-points, spin-polarised): 39 s on 4 vCPUs (Intel Xeon).", "r²SCAN single point with independent-particle optics (10 atoms, 6×6×6 k-mesh, 1 k-point for the optics, 19 empty bands, spin-polarised): 28 s on 4 vCPUs (Intel Xeon).", "Together these used 8.5 vCPU-minutes."]}}